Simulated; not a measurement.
{"formula": "LiSc3Br8", "space_group": "R-3m", "property": "one free layer's structure and bands, and the energy to peel it off the crystal", "method": {"name": "r²SCAN+rVV10", "program": "dft", "known_error": "Layers with moments or a Hubbard U are all but untested against measurement, and in our tests of r²SCAN+rVV10 on others its exfoliation energies lay within the wide scatter of measurements for three crystals and 35% under the one measurement for a fourth, and of gapless layers only graphene has been compared, whose work function it put 0.3 eV too low."}, "notes": ["The layer's values leave out spin–orbit coupling.", "The free layer keeps the order of spins that it has within the crystal, and no other was tried.", "Without a Hubbard U, r²SCAN can turn an insulating oxide or halide with moments into a metal, so the real layer may have a gap.", "The shortest contact between the crystal's layers is Br–Br.", "The layer was relaxed with about 14 Å of vacuum between its images, keeping its symmetry, and wasn't tested for distortions or unstable vibrations. Its cell is converged to about 0.3% by its stress, with any steps made between relaxations in fixed cells.", "The space group and the ground state are the bulk crystal's, as are the sizes of the errors in the later notes, though their warnings about the method hold for the layer too.", "The remaining notes are on the crystal's structure and ground state.", "Without a U, r²SCAN+rVV10 can turn an insulating oxide or halide with moments into a metal.", "r²SCAN+rVV10 can give a metal moments that are too large, or that the real one lacks, and can choose the wrong order."], "caution": "Some of these results are doubtful; see the notes after them.", "structure": {"free_layer": {"layer_group_in_its_standard_setting": "p-3m1", "cell": {"a": 7.621, "b": 7.621, "gamma": 120.0}, "columns": ["element", "x", "y", "height_Å", "moment_within_its_sphere_μB"], "atoms": [["Li", 0.0, 0.0, 0.0, 0.0], ["Sc", 0.0, 0.5, 0.0, 0.44], ["Sc", 0.5, 0.0, 0.0, 0.44], ["Sc", 0.5, 0.5, 0.0, 0.44], ["Br", 0.3333, 0.6667, -1.63, 0.01], ["Br", 0.3333, 0.1667, -1.554, 0.0], ["Br", 0.8333, 0.1667, -1.554, 0.0], ["Br", 0.8333, 0.6667, -1.554, 0.0], ["Br", 0.1667, 0.3333, 1.554, 0.0], ["Br", 0.1667, 0.8333, 1.554, 0.0], ["Br", 0.6667, 0.8333, 1.554, 0.0], ["Br", 0.6667, 0.3333, 1.63, 0.01]], "relaxed_in": "r²SCAN+rVV10"}, "bulk_crystal": {"cell": {"a": 7.621, "c": 19.126}, "sites": [["Li", "3a", 0, 0, 0], ["Sc", "9e", 0.5, 0, 0], ["Br", "6c", 0, 0, 0.2484], ["Br", "18h", 0.1666, 0.8334, 0.0812]], "relaxed_in": "r²SCAN+rVV10", "starting_structure": "a calculated one from the Alexandria database"}}, "values": {"exfoliation_energy_meV_per_Å2": 12.7, "exfoliation_energy_meV_per_atom": 53, "exfoliation_energy_from_a_better_stacking_meV_per_Å2": 13.0, "layer_band_gap_eV": 0.0, "layer_states_at_fermi_level_per_eV_per_atom": 0.24, "layer_gap_of_one_spin_eV": 4.06, "layer_work_function_eV": 3.81, "layer_magnetic_order": "ferromagnetic", "layer_net_moment_μB_per_formula_unit": 2.0, "layer_thickness_between_outermost_nuclei_Å": 3.26, "layer_strain_when_freed_percent": 0.0, "layer_spacing_in_the_crystal_Å": 6.38, "shortest_contact_between_layers_Å": 3.88}, "ground_state": {"method": "r²SCAN+rVV10", "program": "dft", "energy_above_hull_meV_per_atom": 0, "magnetic_order": "ferromagnetic", "kind_of_order_is_decided_in_this_method": false}, "notes_on_the_results": {"notes": ["By an estimate from runs of rigid layers, the crystal would gain 0.3 meV/Å² by sliding its layers to another stacking.", "The layer is a half-metal, whose Fermi level lies in the gap of one spin.", "The remaining notes are on the crystal's structure and ground state.", "The crystal's relaxation began in space group C2/m with 12 atoms in the primitive cell, and ended within 0.03 Å of the higher symmetry of space group R-3m.", "The magnetic order is undecided, since the lowest states are too close to rank with confidence."]}, "run_times": {"this_property": ["r²SCAN+rVV10 single point, 8 runs (12 atoms, spin-polarised): from 5 s (64 k-points, cell with vacuum) to 95 s (704 k-points) on 16 vCPUs, summing to 5.9 min.", "r²SCAN+rVV10 relaxation in a fixed cell (12 atoms, 64 k-points, spin-polarised, cell with vacuum, 3 steps): 15 s on 16 vCPUs (Intel Xeon).", "r²SCAN+rVV10 single point with band energies, 2 runs (12 atoms, 64 k-points, spin-polarised, cell with vacuum): 23 s (bands at 51 k-points) and 25 s (bands at 14 k-points) on 16 vCPUs (Intel Xeon).", "Together these used 1.9 vCPU-hours."]}}